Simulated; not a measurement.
{"formula": "CdMoTeO6", "space_group": "P-42_1m", "property": "the gap, split-off energies, and Rashba and valley splittings of an insulator", "method": {"name": "a study of the band edges with spin–orbit coupling, starting from the crystal as relaxed in r²SCAN+rVV10", "program": "dft", "settings": {"functional": "r2SCAN"}, "run_in": "r²SCAN with spin–orbit coupling", "as_run": ["The DFT code calculated the crystal again in r²SCAN with spin–orbit coupling, self-consistently and with no atom moved."], "in_general": "The DFT code finds the band edges self-consistently with spin–orbit coupling, on the ground state's structure. A Rashba or other linear coefficient is half the slope at which the spins' branches part, from where time reversal joins them. In r²SCAN, split-off energies lie typically 5% under the measurements in Carrier and Wei (arXiv:cond-mat/0403409). One giant Rashba splitting matches Sakano's photoemission (arXiv:1205.3005). The gaps are too narrow. The DFT code gives the levels and spins. Our own scripts take their differences and slopes, and take the crystal field out of a split-off energy by Hopfield's model."}, "notes": ["The DFT code calculated the crystal again in r²SCAN with spin–orbit coupling, self-consistently and with no atom moved."], "values": {"band_gap_with_spin–orbit_coupling_in_r²SCAN_in_eV": 3.44, "split-off_energy_of_the_valence_edge_in_r²SCAN_in_eV": null, "spin_splitting_at_the_valence_edge_in_r²SCAN_in_meV": 20, "linear_coefficient_of_the_valence_edge's_spin_splitting_in_r²SCAN_in_eV_Å": null, "share_of_Rashba's_pattern_in_the_valence_edge's_spins_in_r²SCAN_in_%": null, "share_of_the_valence_edge's_spins_on_one_axis_in_r²SCAN_in_%": null, "overall_share_of_the_valence_edge's_spins_on_one_axis_in_r²SCAN_in_%": null, "split-off_energy_of_the_conduction_edge_in_r²SCAN_in_eV": null, "spin_splitting_at_the_conduction_edge_in_r²SCAN_in_meV": 31, "linear_coefficient_of_the_conduction_edge's_spin_splitting_in_r²SCAN_in_eV_Å": 0.41, "share_of_Rashba's_pattern_in_the_conduction_edge's_spins_in_r²SCAN_in_%": 0, "share_of_the_conduction_edge's_spins_on_one_axis_in_r²SCAN_in_%": 100, "overall_share_of_the_conduction_edge's_spins_on_one_axis_in_r²SCAN_in_%": 50, "valley_splitting_of_the_valence_edge_in_r²SCAN_in_meV": 20}, "structure": {"cell": {"a": 5.261, "c": 8.991}, "sites": [["Cd", "2a", 0, 0, 0], ["Mo", "2c", 0, 0.5, 0.3155], ["Te", "2c", 0, 0.5, 0.7383], ["O", "4e", 0.1821, 0.6821, 0.4321], ["O", "4e", 0.2823, 0.7823, 0.7869], ["O", "4e", 0.306, 0.806, 0.1258]], "relaxed_in": "r²SCAN+rVV10", "starting_structure": "a measured one from the Crystallography Open Database"}, "notes_on_the_results": {"notes": ["Band gap with the coupling: 3.44 eV, indirect, from a point near k = (0.38, 0.38, 0.5) to a point near k = (0.46, 0, 0.5), against 3.47 eV without it. At the conduction edge's k-point the direct gap is only 80 meV wider. Here k is in the reciprocal axes of the conventional cell.", "Without the coupling, neither edge is a threefold level that lies clear of the other bands, so no split-off energy is given.", "Spins at the valence edge: the band's two branches lie 20 meV apart. The edge is a valley away from the k-points at which time reversal makes them meet, so it has no linear coefficient.", "Spins at the conduction edge: the band's two branches lie 31 meV apart. The edge lies 0.050 Å⁻¹ from R, where time reversal makes them meet, and 8.8 meV lower than the band there. Near R they part by 2αk, with a linear coefficient α of 0.41 eV Å along [1 0 0] and next to nothing across it. The spins keep mostly to one axis, along [1 0 0]. Their component along it makes up 100% of their squared length, with each direction of k weighted by its splitting squared. The points that are equivalent to it, or nearly, have other axes, and over them all the share is 50%. Rashba's pattern makes up 0% of the spins' squared length, with the same weights."]}, "run_times": {"this_calculation": ["r²SCAN single point, 2 runs (18 atoms): 18 s (36 k-points) and 24 s (150 k-points) on 4 vCPUs (AMD EPYC).", "r²SCAN single point with band energies, 3 runs (18 atoms, 36 k-points): from 20 s (bands at 29 k-points) to 32 s (bands at 45 k-points) on 4 vCPUs (AMD EPYC), summing to 72 s.", "r²SCAN+SOC single point with band energies (18 atoms, 36 k-points, with a search for the band edges over many further k-points): 39 s on 16 vCPUs (AMD EPYC).", "Together these used 18 vCPU-minutes."]}}